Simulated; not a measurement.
{"formula": "LaSnSb2", "space_group": "P4/mmm", "property": "electric field gradients and quadrupole couplings", "method": {"name": "r²SCAN+rVV10", "program": "dft", "known_error": "In our tests on 74 crystals, 83 quadrupole couplings of various elements lay typically 10% from the measured ones, and within 25% four times in five, though small ones can be far off."}, "notes": ["The gradients are for atoms at rest. Vzz is the tensor's principal value of largest size. A coupling is the size of eQVzz/h, for the isotope's tabulated quadrupole moment Q (Stone, IAEA, INDC(NDS)-0833, 2021).", "Spin–orbit coupling is left out, which can move the gradients at and beside Sn and Sb. In our tests it moved some heavy elements' by next to nothing, and Bi's in Bi₂Se₃ by over half."], "caution": "Some of these results are doubtful; see the notes after them.", "values": {"sites": {"La": {"Vzz_1e21_V_per_m2": -4.64, "asymmetry": 0.0, "isotope": "139La", "quadrupole_coupling_size_MHz": 23.1, "highest_NQR_line_MHz": 4.96}, "Sn": {"Vzz_1e21_V_per_m2": 11.4, "asymmetry": 0.0}, "Sb": {"Vzz_1e21_V_per_m2": 33.5, "asymmetry": 0.21, "Vzz_axis": "at right angles to c", "isotope": "121Sb", "quadrupole_coupling_size_MHz": 439, "highest_NQR_line_MHz": 131}}}, "structure": {"cell": {"a": 5.028, "c": 4.406}, "sites": [["La", "1a", 0, 0, 0], ["Sn", "1c", 0.5, 0.5, 0], ["Sb", "2e", 0, 0.5, 0.5]], "relaxed_in": "r²SCAN+rVV10", "starting_structure": "a calculated one from the Alexandria database"}, "ground_state": {"method": "r²SCAN+rVV10", "program": "dft", "energy_above_hull_meV_per_atom": 107, "magnetic_order": "none"}, "notes_on_the_results": {"notes": ["By Löwdin's projections, Sb's p orbital along the axis of Vzz holds 0.94 electrons, and the two across it 1.19 each on average. These counts move charge from anions to cations, so they compare only between sites with like neighbours, and to about 0.03 electron. In our tests such counts followed large changes of a gradient, but not always those of about 10%.", "At La and Sn, a coarser mesh of k-points may change the gradient by up to a quarter, or by 0.04 × 10²¹ V/m² where it is small."]}, "run_times": {"this_property": ["r²SCAN+rVV10 single point with electric field gradients, 2 runs (4 atoms): 18 s (3,328 k-points) and 28 s (8,712 k-points) on 16 vCPUs (Intel Xeon).", "r²SCAN+rVV10 single point (4 atoms, 1,936 k-points): 37 s on 4 vCPUs (Intel Xeon).", "Together these used 15 vCPU-minutes."]}}